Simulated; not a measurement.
{"formula": "C14H15BrO3", "space_group": "P2_1", "property": "electric field gradients and quadrupole couplings", "method": {"name": "r²SCAN+rVV10", "program": "dft", "known_error": "In our tests on 74 crystals, 83 quadrupole couplings of various elements lay typically 10% from the measured ones, and within 25% four times in five, though small ones can be far off."}, "notes": ["The gradients are for atoms at rest. Vzz is the tensor's principal value of largest size. A coupling is the size of eQVzz/h, for the isotope's tabulated quadrupole moment Q (Stone, IAEA, INDC(NDS)-0833, 2021). A site's number counts its element's sites in the structure's order.", "Our tests had no ²H. Where water or a CH₃, NH₃ or NH₄ group turns, a measured coupling is an average, and can be far smaller.", "The remaining notes are on the crystal's structure and ground state.", "In a crystal of molecules, the gap in r²SCAN+rVV10 was typically 35 to 45% narrower than by G₀W₀ in our tests."], "caution": "Some of these results are doubtful; see the notes after them.", "values": {"sites": {"C1": {"Vzz_1e21_V_per_m2": 3.0, "asymmetry": 0.09}, "C2": {"Vzz_1e21_V_per_m2": 3.42, "asymmetry": 0.14}, "C3": {"Vzz_1e21_V_per_m2": 3.05, "asymmetry": 0.04}, "C4": {"Vzz_1e21_V_per_m2": 3.82, "asymmetry": 0.02}, "C5": {"Vzz_1e21_V_per_m2": 3.7, "asymmetry": 0.14}, "C6": {"Vzz_1e21_V_per_m2": 2.16, "asymmetry": 0.59}, "C7": {"Vzz_1e21_V_per_m2": 4.73, "asymmetry": 0.14}, "C8": {"Vzz_1e21_V_per_m2": 0.99, "asymmetry": 0.44}, "C9": {"Vzz_1e21_V_per_m2": 4.43, "asymmetry": 0.2}, "C10": {"Vzz_1e21_V_per_m2": 3.49, "asymmetry": 0.98}, "C11": {"Vzz_1e21_V_per_m2": 4.91, "asymmetry": 0.22}, "C12": {"Vzz_1e21_V_per_m2": 0.75, "asymmetry": 0.77}, "C13": {"Vzz_1e21_V_per_m2": 0.84, "asymmetry": 0.94}, "C14": {"Vzz_1e21_V_per_m2": 0.97, "asymmetry": 0.48}, "H1": {"Vzz_1e21_V_per_m2": 2.84, "asymmetry": 0.06, "isotope": "2H", "quadrupole_coupling_size_MHz": 0.196, "highest_NQR_line_MHz": 0.15}, "H2": {"Vzz_1e21_V_per_m2": 2.81, "asymmetry": 0.07, "isotope": "2H", "quadrupole_coupling_size_MHz": 0.194, "highest_NQR_line_MHz": 0.149}, "H3": {"Vzz_1e21_V_per_m2": 2.73, "asymmetry": 0.02, "isotope": "2H", "quadrupole_coupling_size_MHz": 0.189, "highest_NQR_line_MHz": 0.143}, "H4": {"Vzz_1e21_V_per_m2": 2.9, "asymmetry": 0.06, "isotope": "2H", "quadrupole_coupling_size_MHz": 0.2, "highest_NQR_line_MHz": 0.153}, "H5": {"Vzz_1e21_V_per_m2": 2.7, "asymmetry": 0.03, "isotope": "2H", "quadrupole_coupling_size_MHz": 0.187, "highest_NQR_line_MHz": 0.141}, "H6": {"Vzz_1e21_V_per_m2": 2.78, "asymmetry": 0.05, "isotope": "2H", "quadrupole_coupling_size_MHz": 0.192, "highest_NQR_line_MHz": 0.146}, "H7": {"Vzz_1e21_V_per_m2": 2.87, "asymmetry": 0.05, "isotope": "2H", "quadrupole_coupling_size_MHz": 0.198, "highest_NQR_line_MHz": 0.151}, "H8": {"Vzz_1e21_V_per_m2": 2.69, "asymmetry": 0.04, "isotope": "2H", "quadrupole_coupling_size_MHz": 0.186, "highest_NQR_line_MHz": 0.141}, "H9": {"Vzz_1e21_V_per_m2": 2.76, "asymmetry": 0.02, "isotope": "2H", "quadrupole_coupling_size_MHz": 0.191, "highest_NQR_line_MHz": 0.144}, "H10": {"Vzz_1e21_V_per_m2": 2.73, "asymmetry": 0.03, "isotope": "2H", "quadrupole_coupling_size_MHz": 0.189, "highest_NQR_line_MHz": 0.143}, "H11": {"Vzz_1e21_V_per_m2": 2.71, "asymmetry": 0.02, "isotope": "2H", "quadrupole_coupling_size_MHz": 0.187, "highest_NQR_line_MHz": 0.142}, "H12": {"Vzz_1e21_V_per_m2": 2.72, "asymmetry": 0.02, "isotope": "2H", "quadrupole_coupling_size_MHz": 0.188, "highest_NQR_line_MHz": 0.141}, "H13": {"Vzz_1e21_V_per_m2": 2.74, "asymmetry": 0.02, "isotope": "2H", "quadrupole_coupling_size_MHz": 0.19, "highest_NQR_line_MHz": 0.143}, "H14": {"Vzz_1e21_V_per_m2": 2.6, "asymmetry": 0.06, "isotope": "2H", "quadrupole_coupling_size_MHz": 0.18, "highest_NQR_line_MHz": 0.138}, "H15": {"Vzz_1e21_V_per_m2": 2.7, "asymmetry": 0.02, "isotope": "2H", "quadrupole_coupling_size_MHz": 0.187, "highest_NQR_line_MHz": 0.141}, "O1": {"Vzz_1e21_V_per_m2": 14.9, "asymmetry": 0.31, "isotope": "17O", "quadrupole_coupling_size_MHz": 9.25, "highest_NQR_line_MHz": 2.72}, "O2": {"Vzz_1e21_V_per_m2": -14.4, "asymmetry": 0.03, "isotope": "17O", "quadrupole_coupling_size_MHz": 8.89, "highest_NQR_line_MHz": 2.67}, "O3": {"Vzz_1e21_V_per_m2": -18.3, "asymmetry": 0.33, "isotope": "17O", "quadrupole_coupling_size_MHz": 11.3, "highest_NQR_line_MHz": 3.32}, "Br": {"Vzz_1e21_V_per_m2": 68.5, "asymmetry": 0.02, "Vzz_axis": "towards a neighbouring C", "isotope": "79Br", "quadrupole_coupling_size_MHz": 512, "highest_NQR_line_MHz": 256}}}, "structure": {"cell": {"a": 7.708, "b": 10.75, "c": 8.448, "beta": 116.17}, "sites": [["C", "2a", 0.0256, 0, 0.3384], ["C", "2a", 0.0509, 0.7408, 0.3542], ["C", "2a", 0.0944, 0.3008, 0.621], ["C", "2a", 0.1079, 0.4302, 0.6291], ["C", "2a", 0.1708, 0.9405, 0.3128], ["C", "2a", 0.1845, 0.8107, 0.3204], ["C", "2a", 0.2163, 0.3483, 0.101], ["C", "2a", 0.2432, 0.209, 0.1235], ["C", "2a", 0.3371, 0.7518, 0.2861], ["C", "2a", 0.3755, 0.6132, 0.3284], ["C", "2a", 0.4016, 0.4142, 0.2184], ["C", "2a", 0.4032, 0.1661, 0.0754], ["C", "2a", 0.4089, 0.7361, 0.8184], ["C", "2a", 0.4398, 0.8769, 0.833], ["H", "2a", 0.014, 0.1007, 0.3304], ["H", "2a", 0.0599, 0.6401, 0.3592], ["H", "2a", 0.1073, 0.1613, 0.0431], ["H", "2a", 0.2002, 0.2475, 0.5978], ["H", "2a", 0.1666, 0.3775, 0.9644], ["H", "2a", 0.2234, 0.4757, 0.6108], ["H", "2a", 0.2761, 0.9917, 0.2867], ["H", "2a", 0.2836, 0.1866, 0.2619], ["H", "2a", 0.3017, 0.7117, 0.8649], ["H", "2a", 0.3073, 0.9262, 0.7467], ["H", "2a", 0.3512, 0.7083, 0.6801], ["H", "2a", 0.3577, 0.1804, 0.9343], ["H", "2a", 0.4251, 0.0662, 0.1004], ["H", "2a", 0.4426, 0.3933, 0.3569], ["H", "2a", 0.4806, 0.9069, 0.9686], ["O", "2a", 0.371, 0.548, 0.1931], ["O", "2a", 0.417, 0.5745, 0.4753], ["O", "2a", 0.4432, 0.8077, 0.2384], ["Br", "2a", 0.0043, 0.4004, 0.1586]], "relaxed_in": "r²SCAN+rVV10", "starting_structure": "a measured one from the Crystallography Open Database"}, "ground_state": {"method": "r²SCAN+rVV10", "program": "dft", "energy_above_hull_meV_per_atom": 184, "magnetic_order": "none"}, "notes_on_the_results": {"notes": ["Among the atoms of Br, Vzz lies along 2 different directions.", "By Löwdin's projections, Br's p orbital along the axis of Vzz holds 1.26 electrons, and the two across it 1.96 each on average. These counts move charge from anions to cations, so they compare only between sites with like neighbours, and to about 0.03 electron. In our tests such counts followed large changes of a gradient, but not always those of about 10%.", "Where the asymmetry is near 1, Vzz's sign and axis say little."]}, "run_times": {"this_property": ["r²SCAN+rVV10 single point with electric field gradients (66 atoms, 72 k-points): 54 s on 16 vCPUs (Intel Xeon).", "r²SCAN+rVV10 single point (66 atoms, 72 k-points): 82 s on 16 vCPUs (Intel Xeon).", "Together these used 36 vCPU-minutes."]}}